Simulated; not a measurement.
{"formula": "Mg5ZnO6", "space_group": "C2/m", "property": "point defect", "of": {"defect": "Li on Zn's site"}, "method": {"name": "r²SCAN supercell at one k-point, searched from several starting structures in PBEsol, corrected for its size, and set against HSE06's band edges", "program": "VASP 6.6.1, with our DFT code for the band edges and the permittivity, and pydefect 0.10.1 for the correction", "known_error": "Twenty-four acceptors' levels were 0.26 eV from measured ones on average, and mostly too deep, and localised holes were up to 0.8 eV too deep; formation energies were 0.5 eV off for Schottky and Frenkel pairs, nearly all in halides, and a like calculation of neutral oxygen vacancies was 0.8 eV off."}, "notes": ["Charges from +1 to −1 were calculated, in a supercell of 96 atoms whose images lie 10.3 Å apart. There, at one mean-value k-point, away from Γ, VASP relaxed eight defect structures with PBEsol, and then, with r²SCAN, the best at each charge that the defect held. A relaxation stops, often at its first step in the second functional, once it is predicted to gain under 4 meV more in the first or 8 meV in the second, and that gain is counted. One that runs out of steps may have up to 50 meV left. The size correction (after Kumagai and Oba) uses a static permittivity of 11.3 to 11.4 by axis.", "The remaining notes are on the crystal's structure and ground state.", "The gap in r²SCAN is typically 20 to 30% too narrow, by our tests."], "caution": "Some of these results are doubtful; see the notes after them.", "structure": {"cell": {"a": 5.164, "b": 8.94, "c": 5.163, "beta": 109.51}, "sites": [["Mg", "2a", 0, 0, 0], ["Mg", "4g", 0, 0.3346, 0], ["Mg", "4h", 0, 0.1669, 0.5], ["Zn", "2d", 0, 0.5, 0.5], ["O", "4i", 0.2467, 0, 0.7535], ["O", "8j", 0.2472, 0.1687, 0.2479]], "relaxed_in": "r²SCAN", "starting_structure": "a calculated one from the Alexandria database"}, "values": {"host_band_gap_eV": 5.5, "stable_charges": [0, -1], "further_charges_may_be_stable": true, "transition_levels": [{"charges": "0/-1", "above_valence_band_eV": 0.75, "below_conduction_band_eV": 4.75, "kind": "hole localised at the defect"}], "formation_energy_with_fermi_level_at_valence_band_top_eV": {"0": 1.19, "-1": 1.94}, "formation_energy_with_fermi_level_in_mid_gap_eV": -0.81, "growth_for_these_energies": {"favours_the_defect": "most", "chemical_potentials_from_elements_at_0_K_eV": {"Li": -2.47, "Zn": -2.17}, "in_equilibrium_with": ["the phases into which the crystal would decompose, in its place", "O₂ gas at 1000 K and 1 bar", "solid ZnO from the Materials Project", "solid Li₁₀Zn₄O₉ from the Materials Project"]}, "unpaired_electrons": {"0": 1, "-1": 0}, "capture_of_a_carrier": {"charge_before": 0, "captures": "electron", "zero_phonon_line_eV": 4.75, "relaxation_energy_eV": 1.16, "mean_phonon_energy_meV": 68, "huang_rhys_factor": 16.9, "classical_barrier_to_nonradiative_capture_eV": 2.79, "emission_peak_if_radiative_eV": 3.59, "emission_width_at_300_K_eV": 0.71}}, "ground_state": {"method": "r²SCAN", "program": "our DFT code", "energy_above_hull_meV_per_atom": 15, "magnetic_order": "none"}, "notes_on_the_results": {"notes": ["Aligned by the mean electrostatic potential, HSE06's valence-band top lies 0.93 eV below r²SCAN's, and its conduction-band bottom 0.13 eV above r²SCAN's, whose gap is 4.44 eV with the supercell's settings. Unless it is said below, a deep level stays put while those edges move, so its depth changes by that edge's shift.", "At the level (0/−1) the hole is localised on a single O (one with 1 Li and 5 Mg neighbours). Its energy is taken from the orbital that it empties, in the distorted cell with that orbital filled, since r²SCAN would spread it out, and moves with the valence-band top from r²SCAN to HSE06. It isn't known whether the defect can turn positive, since no starting structure put a second hole into the first one's distortion.", "At a charge of −1, it has 6 O at 2.15 to 2.19 Å, where Zn had 6 O at 2.13 Å. At a charge of 0 the defect has the localised hole. 70% of its orbital is on one O. The O's 5 bonds to Mg, of 2.05 to 2.09 Å, lengthen by between 0.07 and 0.15 Å, and its bond to Li, of 2.15 Å, lengthens by 0.14 Å.", "These energies put the crystal 15 meV per atom above its competing phases of other formulas, which is within the functional's error, so it is taken as level with them, which narrows the chemical potentials' range or fixes them.", "At a charge of 0 the defect can capture an electron from the conduction-band bottom, which frees 4.75 eV. The atoms then move, by 1.3 amu^½ Å in mass-weighted distance, and give 1.16 eV to phonons, so the emission peaks at 3.59 eV. Of that relaxation, 0.43 eV is the correction for the cell's size, mostly for the ions' polarisation beyond it. The motion and its forces are only those within the cell. By the forces that set off that motion, the phonons' mean energy is 68 meV, and so the Huang–Rhys factor is 17. That makes the band 0.66 eV wide at half its height in the cold, and 0.71 eV at 300 K. The two states' parabolas cross 2.8 eV up, which is the classical barrier to capture without light. Any error in HSE06's gap passes into these energies. Stiff modes rule the phonons' mean energy, so the Huang–Rhys factor is a lower bound. In our tests in GaN, this method's emission peaks were 0.15 to 0.9 eV too low.", "By this method a hole also traps itself in the perfect crystal, by 0.55 eV, so no more than the rest of its depth binds it to the defect.", "O₂ is taken as no richer than at 1000 K and 1 bar, and all else is at 0 K. With the Fermi level less than 3.56 eV below the conduction-band bottom its energy is below zero, so it would form until it had pushed the Fermi level back.", "Only the nearest neighbours are listed, so longer bonds may be left out. HSE06 often makes so wide a gap too narrow, by a few tenths of an eV or, in the widest, by over 2 eV, so levels may lie further from one edge or both than is given, and one just inside the true gap may be missed. The edges' error also passes into the formation energies of charged states, and of those with a shallow or localised carrier."]}, "run_times": {"this_property": ["Our DFT code, r²SCAN single point (12 atoms, 84 k-points): 6 s on 4 vCPUs (AMD EPYC).", "Our DFT code, HSE06 single point with band energies (12 atoms, 60 k-points, bands at 2 k-points): 35 s on 16 vCPUs (AMD EPYC).", "Our DFT code, r²SCAN single point with band energies (12 atoms, 192 k-points, bands at 4 k-points): 11 s on 4 vCPUs (AMD EPYC).", "Our DFT code, r²SCAN DFPT Γ-point phonons, permittivity and Born charges with their ground state (12 atoms, 84 k-points, further k-points of its own for the field's response): 22 s on 16 vCPUs (AMD EPYC).", "pydefect, finite-size charge corrections, 12 runs: 2 s each on 4 vCPUs (Intel Xeon), summing to 24 s.", "Its runs, timed or not, include those on the perfect crystal, and any on an element, but not those behind its hull of competing phases."]}}